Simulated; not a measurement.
{"material": "Ge/Al₀.₆₈₇₅Ga₀.₃₁₂₅P₀.₈₁₂₅Sb₀.₁₈₇₅ on Ge(110)", "family": "junctions between semiconductors of different families", "design": {"substrate": "Ge", "face": "110", "first": "Ge", "second": "Al0.6875Ga0.3125P0.8125Sb0.1875"}, "junction": "Ge/Al₀.₆₈₇₅Ga₀.₃₁₂₅P₀.₈₁₂₅Sb₀.₁₈₇₅ on Ge(110)", "substrate": "Ge", "face": "110", "method": "VASP. Each layer is strained to the substrate's lattice and relaxed in r²SCAN+rVV10. Its band edges are HSE06's, plus the shift that spin–orbit coupling gives the valence edge in r²SCAN. A superlattice of the two, relaxed in r²SCAN, lines them up. An alloy's conduction edge is the centre of its lowest unfolded valley. Its valence edge comes from the centre of its cell's three top levels, split again by the standard three-band formula, with its parents' calculated splitting under this strain and the cell's own strength of spin–orbit coupling.", "check_against_measurements": {"summary": "Against 14 measured junctions between families, the barrier for holes missed by 0.38 eV on average and by up to 0.75. Ten have germanium or its tin alloy as one side, six of them from one laboratory, and all ten steps came out too large in size. Only two join a III–V to a II–VI, and both came out about 0.2 eV too small. The other two, with silicon and copper chloride, came out 0.6 eV too small, and silicon-rich layers were left out of these rules after that was seen. Ten were measured on (001), where the offset depends on the interface's make-up, and all were calculated on (110). Barriers for electrons missed by 0.34 on average, their changes were no better than predicting none, and the gaps weren't scored.", "properties": {"barrier for holes": {"bar": "missed, with values 0.38 eV off on average against a bar of 0.34, though its error in a change is 0.17 where predicting no change has 0.49", "least_change_taken_as_resolved": "0.65 eV"}}, "failed": {"barrier for electrons": "an error in a change of 0.34 eV, against a bar of 0.17 and 0.33 for predicting no change"}}, "limits": "The atoms are at rest and the interfaces abrupt. Each layer is taken as coherent and uniform, whether or not it could be grown so. This method's gaps are mostly too small, by up to about 0.3 eV in cubic III–V compounds, 0.5 in cubic II–VI ones and 0.9 in ZnO, so it can close a narrow gap that is really open. Real interfaces between families mix and dope each other, which is left out. Against the centre of the top levels in cells of 256 atoms, in r²SCAN without spin–orbit coupling, an alloy's valence edge was mostly within 0.04 eV, but up to 0.12 too low in alloys of very unlike anions, whose highest, partly localised level lay up to 0.18 above it. The small cell also mixes the valleys, so the conduction edge can lie 0.3 eV above the cell's lowest level, and is then uncertain by about 0.1.", "definition": "A barrier is the step in energy that a carrier meets in passing from the first layer into the second, as the mean of the superlattice's two interfaces. For electrons it is the second layer's conduction edge less the first's, and for holes the first layer's valence edge less the second's.", "barriers_eV": {"HSE06": {"electrons": -0.049, "holes": 0.969}, "HSE06 with spin–orbit coupling": {"electrons": -0.049, "holes": 1.001}}, "alignment_as_calculated": "of type II, with electrons in the second layer and holes in the first, whose edges lie 0.67 eV apart, though its smaller barrier is near enough to zero for the method's error to change the type", "first_layer": {"material": "Ge", "cell": "four atoms", "unstrained_a_by_Vegards_law_A": 5.65, "mean_strain_in_plane_percent": 0.0, "strain_along_growth_axis_percent": -0.0, "mean_tensile_stress_in_plane_GPa": -0.1, "mean_bond_lengths_A": {"Ge–Ge": 2.447}, "band_gap_eV": {"HSE06": 0.812, "HSE06 with spin–orbit coupling": 0.716}, "HSE06_valleys_above_conduction_edge_eV": {"L": [-0.0, -0.0, 0.0, 0.0], "Γ": [0.09], "Δ": [0.24, 0.24, 0.24], "X": [0.44, 0.44, 0.44]}, "r2SCAN_splitting_of_top_two_valence_bands_eV": 0.0, "structure_before_relaxing": {"cell_A": [[3.995, 0.0, 0.0], [0.0, 5.65, 0.0], [0.0, 0.0, 3.995]], "symbols": ["Ge", "Ge", "Ge", "Ge"], "positions_A": [[0.0, 0.0, 0.999], [0.0, 1.412, 2.996], [1.998, 2.825, 2.996], [1.998, 4.238, 0.999]]}, "structure_after_relaxing": {"cell_A": [[3.995, 0.0, 0.0], [0.0, 5.65, 0.0], [0.0, 0.0, 3.995]], "symbols": ["Ge", "Ge", "Ge", "Ge"], "positions_A": [[0.0, 0.0, 0.999], [0.0, 1.412, 2.996], [1.998, 2.825, 2.996], [1.998, 4.238, 0.999]]}}, "second_layer": {"material": "Al0.6875Ga0.3125P0.8125Sb0.1875", "cell": "one special quasirandom structure of 32 atoms", "unstrained_a_by_Vegards_law_A": 5.584, "mean_strain_in_plane_percent": 1.18, "strain_along_growth_axis_percent": -0.7, "mean_tensile_stress_in_plane_GPa": 2.2, "mean_bond_lengths_A": {"Al–P": 2.396, "Al–Sb": 2.603, "Ga–P": 2.401, "Ga–Sb": 2.576}, "band_gap_eV": {"HSE06": 1.732, "HSE06 with spin–orbit coupling": 1.668}, "HSE06_valleys_above_conduction_edge_eV": {"X": [0.0, 0.07, 0.06], "Δ": [0.12, 0.15, 0.15], "L": [0.63, 0.61, 0.82, 0.82], "Γ": [0.9]}, "splitting_of_top_two_valence_bands_from_its_parents_under_this_strain_eV": 0.101, "small_cells_own_highest_level_above_the_valence_edge_eV": 0.087, "structure_before_relaxing": {"cell_A": [[7.99, 0.0, 0.0], [0.0, 11.3, 0.0], [0.0, 0.0, 7.841]], "symbols": ["Al", "P", "Al", "P", "Al", "Sb", "Al", "P", "Ga", "P", "Ga", "P", "Al", "Sb", "Al", "P", "Ga", "P", "Al", "P", "Al", "P", "Al", "P", "Al", "P", "Ga", "P", "Al", "P", "Ga", "Sb"], "positions_A": [[0.0, 0.0, 0.98], [0.0, 1.412, 2.941], [1.998, 2.825, 2.941], [1.998, 4.238, 0.98], [0.0, 0.0, 4.901], [0.0, 1.412, 6.861], [1.998, 2.825, 6.861], [1.998, 4.238, 4.901], [0.0, 5.65, 0.98], [0.0, 7.062, 2.941], [1.998, 8.475, 2.941], [1.998, 9.888, 0.98], [0.0, 5.65, 4.901], [0.0, 7.062, 6.861], [1.998, 8.475, 6.861], [1.998, 9.888, 4.901], [3.995, 0.0, 0.98], [3.995, 1.412, 2.941], [5.993, 2.825, 2.941], [5.993, 4.238, 0.98], [3.995, 0.0, 4.901], [3.995, 1.412, 6.861], [5.993, 2.825, 6.861], [5.993, 4.238, 4.901], [3.995, 5.65, 0.98], [3.995, 7.062, 2.941], [5.993, 8.475, 2.941], [5.993, 9.888, 0.98], [3.995, 5.65, 4.901], [3.995, 7.062, 6.861], [5.993, 8.475, 6.861], [5.993, 9.888, 4.901]]}, "structure_after_relaxing": {"cell_A": [[7.99, 0.0, 0.0], [0.0, 11.3, 0.0], [0.0, 0.0, 7.842]], "symbols": ["Al", "P", "Al", "P", "Al", "Sb", "Al", "P", "Ga", "P", "Ga", "P", "Al", "Sb", "Al", "P", "Ga", "P", "Al", "P", "Al", "P", "Al", "P", "Al", "P", "Ga", "P", "Al", "P", "Ga", "Sb"], "positions_A": [[-0.003, -0.129, 1.113], [0.021, 1.458, 2.9], [2.021, 2.824, 2.913], [2.042, 4.251, 1.025], [0.165, -0.006, 4.748], [0.012, 1.447, 6.883], [2.124, 2.96, 6.884], [2.04, 4.246, 4.855], [0.017, 5.514, 1.089], [0.02, 7.019, 2.917], [2.037, 8.427, 2.925], [2.041, 9.894, 1.026], [-0.007, 5.525, 4.765], [0.015, 7.052, 6.872], [2.136, 8.587, 6.867], [2.066, 9.888, 4.849], [3.99, 0.021, 1.029], [3.974, 1.467, 2.923], [5.966, 2.798, 2.935], [5.947, 4.245, 1.023], [3.87, 0.146, 4.883], [3.97, 1.457, 6.895], [5.855, 2.932, 6.861], [5.94, 4.244, 4.852], [3.975, 5.647, 1.005], [3.976, 7.024, 2.919], [5.97, 8.316, 2.835], [5.943, 9.877, 1.047], [3.991, 5.673, 4.874], [3.958, 7.034, 6.884], [5.848, 8.463, 7.006], [5.964, 9.898, 4.869]]}}, "superlattice_before_relaxing": {"cell_A": [[7.99, 0.0, 0.0], [0.0, 11.3, 0.0], [0.0, 0.0, 31.665]], "symbols": ["Ge", "Ge", "Ge", "Ge", "Ge", "Ge", "Ge", "Ge", "Ge", "Ge", "Ge", "Ge", "Ge", "Ge", "Ge", "Ge", "Ge", "Ge", "Ge", "Ge", "Ge", "Ge", "Ge", "Ge", "Ge", "Ge", "Ge", "Ge", "Ge", "Ge", "Ge", "Ge", "Ge", "Ge", "Ge", "Ge", "Ge", "Ge", "Ge", "Ge", "Ge", "Ge", "Ge", "Ge", "Ge", "Ge", "Ge", "Ge", "Ge", "Ge", "Ge", "Ge", "Ge", "Ge", "Ge", "Ge", "Ge", "Ge", "Ge", "Ge", "Ge", "Ge", "Ge", "Ge", "Al", "P", "Al", "P", "Al", "Sb", "Al", "P", "Ga", "P", "Ga", "P", "Al", "Sb", "Al", "P", "Ga", "P", "Al", "P", "Al", "P", "Al", "P", "Al", "P", "Ga", "P", "Al", "P", "Ga", "Sb", "Al", "P", "Al", "P", "Al", "Sb", "Al", "P", "Ga", "P", "Ga", "P", "Al", "Sb", "Al", "P", "Ga", "P", "Al", "P", "Al", "P", "Al", "P", "Al", "P", "Ga", "P", "Al", "P", "Ga", "Sb"], "positions_A": [[7.99, 0.0, 0.999], [7.99, 1.412, 2.996], [1.998, 2.825, 2.996], [1.998, 4.238, 0.999], [7.99, 0.0, 4.994], [7.99, 1.412, 6.992], [1.998, 2.825, 6.992], [1.998, 4.238, 4.994], [7.99, 0.0, 8.989], [7.99, 1.412, 10.987], [1.998, 2.825, 10.987], [1.998, 4.238, 8.989], [7.99, 0.0, 12.984], [7.99, 1.412, 14.982], [1.998, 2.825, 14.982], [1.998, 4.238, 12.984], [7.99, 5.65, 0.999], [7.99, 7.062, 2.996], [1.998, 8.475, 2.996], [1.998, 9.888, 0.999], [7.99, 5.65, 4.994], [7.99, 7.062, 6.992], [1.998, 8.475, 6.992], [1.998, 9.888, 4.994], [7.99, 5.65, 8.989], [7.99, 7.062, 10.987], [1.998, 8.475, 10.987], [1.998, 9.888, 8.989], [7.99, 5.65, 12.984], [7.99, 7.062, 14.982], [1.998, 8.475, 14.982], [1.998, 9.888, 12.984], [3.995, 0.0, 0.999], [3.995, 1.412, 2.996], [5.993, 2.825, 2.996], [5.993, 4.238, 0.999], [3.995, 0.0, 4.994], [3.995, 1.412, 6.992], [5.993, 2.825, 6.992], [5.993, 4.238, 4.994], [3.995, 0.0, 8.989], [3.995, 1.412, 10.987], [5.993, 2.825, 10.987], [5.993, 4.238, 8.989], [3.995, 0.0, 12.984], [3.995, 1.412, 14.982], [5.993, 2.825, 14.982], [5.993, 4.238, 12.984], [3.995, 5.65, 0.999], [3.995, 7.062, 2.996], [5.993, 8.475, 2.996], [5.993, 9.888, 0.999], [3.995, 5.65, 4.994], [3.995, 7.062, 6.992], [5.993, 8.475, 6.992], [5.993, 9.888, 4.994], [3.995, 5.65, 8.989], [3.995, 7.062, 10.987], [5.993, 8.475, 10.987], [5.993, 9.888, 8.989], [3.995, 5.65, 12.984], [3.995, 7.062, 14.982], [5.993, 8.475, 14.982], [5.993, 9.888, 12.984], [7.988, 11.171, 17.094], [0.021, 1.458, 18.88], [2.021, 2.824, 18.894], [2.042, 4.251, 17.005], [0.165, 11.294, 20.728], [0.012, 1.447, 22.864], [2.124, 2.96, 22.864], [2.04, 4.246, 20.836], [0.017, 5.514, 17.069], [0.02, 7.019, 18.898], [2.037, 8.427, 18.906], [2.041, 9.894, 17.007], [7.983, 5.525, 20.746], [0.015, 7.052, 22.853], [2.136, 8.587, 22.848], [2.066, 9.888, 20.83], [3.99, 0.021, 17.01], [3.974, 1.467, 18.903], [5.966, 2.798, 18.916], [5.947, 4.245, 17.004], [3.87, 0.146, 20.863], [3.97, 1.457, 22.876], [5.855, 2.932, 22.842], [5.94, 4.244, 20.833], [3.975, 5.647, 16.985], [3.976, 7.024, 18.9], [5.97, 8.316, 18.816], [5.943, 9.877, 17.028], [3.991, 5.673, 20.855], [3.958, 7.034, 22.864], [5.848, 8.463, 22.986], [5.964, 9.898, 20.85], [7.988, 11.171, 24.936], [0.021, 1.458, 26.722], [2.021, 2.824, 26.736], [2.042, 4.251, 24.847], [0.165, 11.294, 28.571], [0.012, 1.447, 30.706], [2.124, 2.96, 30.706], [2.04, 4.246, 28.678], [0.017, 5.514, 24.911], [0.02, 7.019, 26.74], [2.037, 8.427, 26.748], [2.041, 9.894, 24.849], [7.983, 5.525, 28.588], [0.015, 7.052, 30.695], [2.136, 8.587, 30.69], [2.066, 9.888, 28.672], [3.99, 0.021, 24.852], [3.974, 1.467, 26.745], [5.966, 2.798, 26.758], [5.947, 4.245, 24.846], [3.87, 0.146, 28.706], [3.97, 1.457, 30.718], [5.855, 2.932, 30.684], [5.94, 4.244, 28.675], [3.975, 5.647, 24.827], [3.976, 7.024, 26.742], [5.97, 8.316, 26.658], [5.943, 9.877, 24.87], [3.991, 5.673, 28.697], [3.958, 7.034, 30.706], [5.848, 8.463, 30.828], [5.964, 9.898, 28.692]]}, "superlattice_after_relaxing": {"cell_A": [[7.99, 0.0, 0.0], [0.0, 11.3, 0.0], [0.0, 0.0, 31.665]], "symbols": ["Ge", "Ge", "Ge", "Ge", "Ge", "Ge", "Ge", "Ge", "Ge", "Ge", "Ge", "Ge", "Ge", "Ge", "Ge", "Ge", "Ge", "Ge", "Ge", "Ge", "Ge", "Ge", "Ge", "Ge", "Ge", "Ge", "Ge", "Ge", "Ge", "Ge", "Ge", "Ge", "Ge", "Ge", "Ge", "Ge", "Ge", "Ge", "Ge", "Ge", "Ge", "Ge", "Ge", "Ge", "Ge", "Ge", "Ge", "Ge", "Ge", "Ge", "Ge", "Ge", "Ge", "Ge", "Ge", "Ge", "Ge", "Ge", "Ge", "Ge", "Ge", "Ge", "Ge", "Ge", "Al", "P", "Al", "P", "Al", "Sb", "Al", "P", "Ga", "P", "Ga", "P", "Al", "Sb", "Al", "P", "Ga", "P", "Al", "P", "Al", "P", "Al", "P", "Al", "P", "Ga", "P", "Al", "P", "Ga", "Sb", "Al", "P", "Al", "P", "Al", "Sb", "Al", "P", "Ga", "P", "Ga", "P", "Al", "Sb", "Al", "P", "Ga", "P", "Al", "P", "Al", "P", "Al", "P", "Al", "P", "Ga", "P", "Al", "P", "Ga", "Sb"], "positions_A": [[7.987, -0.051, 1.127], [7.979, 1.499, 3.027], [2.002, 2.91, 3.032], [2.042, 4.279, 1.014], [7.985, 0.107, 5.04], [7.989, 1.509, 7.036], [1.996, 2.92, 7.037], [1.984, 4.324, 5.031], [7.988, 0.088, 9.024], [7.991, 1.503, 11.014], [1.999, 2.916, 11.043], [1.999, 4.327, 9.04], [7.99, 0.107, 13.011], [7.987, 1.411, 15.067], [1.993, 2.841, 15.018], [2.002, 4.324, 13.051], [7.992, 5.592, 1.163], [7.984, 7.168, 3.033], [2.004, 8.587, 3.015], [2.043, 9.926, 0.959], [7.989, 5.758, 5.035], [7.989, 7.153, 7.038], [1.995, 8.567, 7.033], [1.984, 9.98, 5.029], [7.99, 5.736, 9.027], [7.991, 7.145, 11.02], [1.998, 8.563, 11.049], [1.998, 9.976, 9.041], [7.993, 5.745, 13.02], [7.986, 7.096, 15.048], [2.005, 8.514, 15.034], [1.994, 9.982, 13.054], [3.979, 0.126, 1.015], [3.996, 1.518, 3.03], [5.978, 2.929, 3.012], [5.936, 4.277, 0.966], [3.993, 0.077, 5.014], [3.992, 1.503, 7.012], [5.99, 2.92, 7.032], [5.999, 4.328, 5.024], [3.994, 0.093, 9.018], [3.994, 1.5, 11.02], [5.991, 2.916, 11.048], [5.988, 4.327, 9.039], [3.996, 0.097, 13.022], [4.001, 1.422, 15.075], [6.0, 2.857, 15.036], [5.989, 4.33, 13.058], [3.979, 5.755, 1.049], [3.992, 7.184, 3.034], [5.977, 8.59, 3.07], [5.928, 9.927, 1.034], [3.989, 5.727, 5.006], [3.991, 7.148, 7.009], [5.99, 8.562, 7.049], [5.999, 9.982, 5.065], [3.993, 5.743, 9.016], [3.994, 7.146, 11.018], [5.992, 8.559, 11.04], [5.989, 9.975, 9.044], [3.993, 5.755, 13.029], [4.004, 7.083, 15.08], [5.988, 8.526, 14.994], [5.997, 9.986, 13.027], [7.991, 11.185, 17.006], [0.03, 1.382, 18.862], [2.014, 2.747, 18.864], [1.99, 4.184, 16.968], [0.171, 11.201, 20.691], [0.014, 1.362, 22.824], [2.126, 2.875, 22.821], [2.049, 4.168, 20.8], [0.011, 5.561, 16.94], [0.027, 6.929, 18.871], [2.023, 8.333, 18.891], [2.001, 9.821, 17.022], [7.987, 5.43, 20.709], [0.02, 6.97, 22.809], [2.142, 8.503, 22.807], [2.076, 9.809, 20.799], [3.997, -0.103, 17.001], [3.973, 1.384, 18.883], [5.981, 2.703, 18.907], [6.007, 4.174, 17.015], [3.869, 0.077, 20.84], [3.973, 1.378, 22.849], [5.856, 2.848, 22.802], [5.938, 4.165, 20.805], [3.991, 5.515, 16.991], [3.976, 6.929, 18.888], [5.985, 8.214, 18.758], [5.994, 9.803, 16.983], [3.995, 5.596, 20.843], [3.964, 6.957, 22.843], [5.854, 8.387, 22.927], [5.959, 9.822, 20.781], [7.99, 11.089, 24.898], [0.023, 1.368, 26.695], [2.022, 2.734, 26.67], [2.044, 4.171, 24.795], [0.166, 11.197, 28.545], [0.015, 1.424, 30.651], [2.139, 2.929, 30.627], [2.039, 4.168, 28.588], [0.017, 5.438, 24.874], [0.021, 6.94, 26.707], [2.036, 8.341, 26.678], [2.041, 9.813, 24.794], [7.985, 5.435, 28.552], [0.011, 6.997, 30.654], [2.149, 8.516, 30.596], [2.065, 9.799, 28.583], [3.993, -0.067, 24.81], [3.977, 1.381, 26.7], [5.969, 2.708, 26.689], [5.951, 4.163, 24.793], [3.87, 0.042, 28.647], [3.959, 1.409, 30.627], [5.833, 2.879, 30.585], [5.945, 4.163, 28.579], [3.98, 5.563, 24.796], [3.98, 6.947, 26.707], [5.973, 8.242, 26.612], [5.948, 9.796, 24.816], [3.994, 5.572, 28.646], [3.964, 6.964, 30.642], [5.833, 8.395, 30.819], [5.968, 9.806, 28.658]]}, "run_times": ["r²SCAN+rVV10 relaxation of a strained layer in VASP, 2 runs (4 to 32 atoms): 65 to 1,935 s each on 16 vCPUs (AMD EPYC, Intel Xeon).", "r²SCAN and HSE06 levels of a strained layer in VASP, 2 runs (4 to 32 atoms): 246 to 877 s each on 16 vCPUs (AMD EPYC, Intel Xeon).", "r²SCAN levels of a strained layer, without and with spin–orbit coupling, in VASP, 2 runs (4 to 32 atoms): 62 to 449 s each on 16 vCPUs (Intel Xeon).", "r²SCAN relaxation of the superlattice in VASP (128 atoms): 2,169 s on 60 vCPUs (AMD EPYC)."]}